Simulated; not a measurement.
{"film": "amorphous HfO₂", "gas": "He", "method": "Plane-wave PAW DFT in VASP 6.6.1, at Γ, in fixed periodic cells with one neutral molecule or atom of the gas. The learned potential PET-MAD-S 1.6, with D3, proposed the sites and paths, and chose the optimiser's steps. Any structure here was then relaxed on r²SCAN+rVV10's own forces, with a cutoff of 400 eV and VASP's standard PAW datasets for most non-metals. Those settings also gave the vibrations, and leave multiple bonds such as N₂'s about 1% too long. Energies are single points at those structures, with more accurate datasets and a cutoff of 600 eV, in r²SCAN+rVV10, rev-vdW-DF2, PBE0-D3(BJ) and r²SCAN. The last lacks long-range dispersion, and any of them may prefer another site or path than the first's. Spin is assumed to be absent. Energies have no zero-point or thermal term, unless they say so.", "cells": "The film is modelled by 6 periodic cells, with no surface, which were chosen from 12 for a low energy and a wide gap. First the learned potential PET-MAD-S 1.6 quenched them from the melt at a median of about 70 K/ps, with springs to keep hot anions from pairing. r²SCAN, in an earlier build of our DFT code, then aged each by keeping whichever of over 100 local disturbances lowered it, and r²SCAN+rVV10 relaxed it to zero stress. This case tried 5 of them, with their atoms relaxed again in VASP.", "check_against_measurements": "This case has no verdict of its own. r²SCAN+rVV10's medians, with zero-point energy, were compared with measurements by marks that were set beforehand. For He, Ne, H₂, O₂, Ar and N₂ in plain, melt-quenched amorphous SiO₂ they're 0.07 eV from silica glass's heats of solution on average, and five bind too strongly. That passes the mark of 0.1 eV, but is 64% of their mean size, so it shows little more than that they're small. SiO₂ of ordinary density that was built by bond switching does the same.", "known_errors": "These are in r²SCAN+rVV10, with percentages of the values' mean size. A case's cells scatter by 0.12 eV (33%) on average, as a standard deviation, so a median of five is itself rough. In cells of 22 films, nearly all of light elements, eight k-points, relaxing at the final settings, or single points in a second code (our DFT code) each moved the value by at most 0.006 eV (under 2%) on average, as did eight copies of the cell with one molecule, in the learned potential. A harder search from another seed found a site more than 0.05 eV lower in 1 of 30 cells, by 0.38 eV (57% of that one).", "film_alone": {"atoms_in_a_cell": {"Hf": 36, "O": 72}, "density_g_per_cm3": 9.67, "median_gap_at_Γ_eV": {"r²SCAN+rVV10": 4.43, "rev-vdW-DF2": 3.94, "PBE0-D3(BJ)": 6.33, "r²SCAN": 4.45}}, "definitions": "A cell's energy of solution is that of moving one molecule or atom from the vacuum to the lowest site found in that cell, and is negative where it binds. The gas has to stay whole, with no new covalent bond, though it may bind to a metal's ion, and H₂O, NH₃, HF and H₂ to any cation. The potential relaxed it from dozens of starts in each cell, and r²SCAN+rVV10 from the lowest few of those. A real film also has rare sites that cells so small lack, which could hold the first of a gas more tightly. The gas's vibrations are harmonic, with the film held. One whose force constant is negative or under 0.05 eV/Å² is listed as soft, and is raised to that wherever it's used. The film's strain energy is that of its atoms as they stand, with the gas taken away, minus the relaxed film's. Two of the film's atoms count as bonded up to 0.33 Å beyond their covalent radii's sum, but not a metal to a metal, Si or Ge, nor two cations that only share an edge. A bond is listed as broken or made only if their distance also changes by more than 0.5 Å.", "cells_with_a_value": 5, "median_energy_of_solution_eV": {"r²SCAN+rVV10": 0.21, "rev-vdW-DF2": 0.27, "PBE0-D3(BJ)": 0.21, "r²SCAN": 0.28}, "methods_with_dispersion_agree": {"on_the_sign": true, "spread_eV": 0.06, "as_a_percent_of_r²SCAN+rVV10's": 29}, "r²SCAN+rVV10's_median_with_the_gas's_zero-point_energy_eV": 0.26, "by_cell": {"cell 1": {"energy_above_the_free_gas_eV": {"r²SCAN+rVV10": 0.39, "rev-vdW-DF2": 0.46, "PBE0-D3(BJ)": 0.39, "r²SCAN": 0.46}, "r²SCAN+rVV10": {"zero-point_energy_above_the_free_gas's_eV": 0.06, "gas's_wavenumbers_per_cm": [140, 360, 480], "nearest_contacts_Å": "He···O 2.25, He···O 2.39, He···O 2.45, He···O 2.47, He···Hf 2.48, He···O 2.62", "gas's_Bader_charge": -0.03, "from_its_centre_to_the_untouched_film's_nearest_atom_Å": 2.14, "film's_largest_move_Å": "O 0.12", "film's_strain_energy_eV": 0.05, "film's_bonds_changed": "none", "film's_atoms_within_4_Å_of_that_centre": "O 0.95 -2.03 -0.26; O -2.33 0.31 -0.43; O 1.65 1.35 1.22; O -0.46 2.42 0.16; Hf -1.23 1.50 -1.54; O 0.78 1.48 -2.02; O -1.07 -2.31 0.76; O -1.51 0.80 2.25; Hf 0.85 -2.13 1.84; Hf 0.09 2.02 2.35; Hf 1.56 2.68 -0.51; O -1.50 -0.36 -2.86; O 2.77 -1.37 1.16; O 0.36 -0.61 3.33; Hf -2.69 -1.62 -1.42; O 1.61 -1.39 -2.73; O 3.41 -0.06 -0.84; Hf 2.73 -1.97 -1.06; O -1.02 -2.68 -2.20; Hf -3.41 0.01 1.36; Hf -0.33 -3.70 -0.56; Hf 3.59 0.64 1.26; Hf 2.11 0.53 -3.35"}}, "cell 2": {"energy_above_the_free_gas_eV": {"r²SCAN+rVV10": 0.59, "rev-vdW-DF2": 0.69, "PBE0-D3(BJ)": 0.58, "r²SCAN": 0.66}, "r²SCAN+rVV10": {"zero-point_energy_above_the_free_gas's_eV": 0.08, "gas's_wavenumbers_per_cm": [270, 390, 570], "nearest_contacts_Å": "He···O 2.24, He···O 2.25, He···O 2.30, He···Hf 2.33, He···O 2.45, He···O 2.49", "gas's_Bader_charge": -0.04, "from_its_centre_to_the_untouched_film's_nearest_atom_Å": 2.13, "film's_largest_move_Å": "O 0.13", "film's_strain_energy_eV": 0.06, "film's_bonds_changed": "none", "film's_atoms_within_4_Å_of_that_centre": "O -0.17 -0.61 -2.15; O 0.06 -1.04 2.00; O -1.94 1.24 -0.10; Hf 1.92 -0.70 1.12; O 1.25 1.13 1.77; O 2.15 -0.87 -0.92; O 1.14 1.85 -1.24; O 0.59 -2.75 0.05; Hf -0.90 2.18 -1.56; O -2.34 -1.72 0.67; Hf 1.63 0.30 -2.50; Hf -3.05 -0.50 -0.75; Hf -0.49 0.63 3.10; Hf -0.05 -2.64 -1.96; Hf -0.82 -2.86 1.66; O -2.32 0.71 -2.54; O -2.48 0.34 2.59; O -2.40 -2.15 -1.83; O -0.13 1.59 -3.38; O -0.13 3.79 -0.23; O 3.77 0.21 0.42; O -1.43 2.64 2.47"}}, "cell 3": {"energy_above_the_free_gas_eV": {"r²SCAN+rVV10": 0.07, "rev-vdW-DF2": 0.11, "PBE0-D3(BJ)": 0.07, "r²SCAN": 0.14}, "r²SCAN+rVV10": {"zero-point_energy_above_the_free_gas's_eV": 0.04, "gas's_wavenumbers_per_cm": [150, 240, 310], "nearest_contacts_Å": "He···O 2.60, He···O 2.60, He···O 2.60, He···O 2.70, He···O 2.77, He···O 2.81", "gas's_Bader_charge": -0.02, "from_its_centre_to_the_untouched_film's_nearest_atom_Å": 2.57, "film's_largest_move_Å": "O 0.03", "film's_strain_energy_eV": 0.0, "film's_bonds_changed": "none", "film's_atoms_within_4_Å_of_that_centre": "O 0.79 -2.43 0.46; O -1.77 -1.42 1.25; O 0.53 0.53 -2.49; O 0.50 2.63 0.32; O -1.37 1.13 2.13; O 1.22 0.65 2.44; O -2.05 -0.88 -1.88; Hf 0.94 2.24 -1.71; O 2.55 1.45 -0.62; Hf 2.25 1.91 1.31; Hf -0.04 -2.31 2.39; Hf -2.65 1.11 -1.77; O -1.14 2.49 -2.06; Hf -1.10 2.99 1.59; Hf -3.02 -1.88 -0.22; O -2.56 2.66 0.06; O -3.70 0.11 -0.33; Hf -2.79 -0.25 2.58; O -1.00 -1.03 3.59; O -1.82 -3.27 -1.14; O 2.10 -2.07 2.58; Hf -1.19 -2.36 -3.00"}}, "cell 4": {"energy_above_the_free_gas_eV": {"r²SCAN+rVV10": 0.19, "rev-vdW-DF2": 0.24, "PBE0-D3(BJ)": 0.2, "r²SCAN": 0.26}, "r²SCAN+rVV10": {"zero-point_energy_above_the_free_gas's_eV": 0.05, "gas's_wavenumbers_per_cm": [190, 290, 400], "nearest_contacts_Å": "He···O 2.40, He···O 2.50, He···O 2.62, He···O 2.64, He···O 2.67, He···O 2.67", "gas's_Bader_charge": -0.03, "from_its_centre_to_the_untouched_film's_nearest_atom_Å": 2.35, "film's_largest_move_Å": "O 0.06", "film's_strain_energy_eV": 0.01, "film's_bonds_changed": "none", "film's_atoms_within_4_Å_of_that_centre": "O 0.11 0.12 -2.40; O -0.04 1.13 2.23; O 0.04 -2.55 -0.62; O -2.23 -1.16 0.79; O -0.49 2.58 -0.46; O 0.22 -1.53 2.18; O 2.50 -0.42 -0.83; Hf 1.75 -2.08 0.48; Hf -1.64 -0.21 2.53; Hf 0.49 2.73 1.26; O 2.54 -0.53 1.71; O -2.86 0.44 -1.58; Hf -1.70 -0.60 -2.85; O 2.44 2.32 0.82; Hf -0.10 2.32 -2.58; Hf -1.80 -2.97 0.02; O 1.89 2.10 -2.02; Hf 2.16 0.10 -2.82; Hf 1.42 -0.19 3.34; O -3.13 0.97 1.74; O -2.22 -2.30 -1.95; Hf -3.86 -0.08 0.12; Hf 3.72 1.25 -0.40"}}, "cell 5": {"energy_above_the_free_gas_eV": {"r²SCAN+rVV10": 0.21, "rev-vdW-DF2": 0.27, "PBE0-D3(BJ)": 0.21, "r²SCAN": 0.28}, "r²SCAN+rVV10": {"zero-point_energy_above_the_free_gas's_eV": 0.05, "gas's_wavenumbers_per_cm": [110, 230, 440], "nearest_contacts_Å": "He···O 2.39, He···O 2.40, He···O 2.55, He···O 2.74, He···O 2.80, He···Hf 2.93", "gas's_Bader_charge": -0.03, "from_its_centre_to_the_untouched_film's_nearest_atom_Å": 2.31, "film's_largest_move_Å": "O 0.09", "film's_strain_energy_eV": 0.03, "film's_bonds_changed": "none", "film's_atoms_within_4_Å_of_that_centre": "O -1.36 1.27 -1.50; O 2.13 -0.81 0.73; O -0.44 -2.29 1.04; O -1.23 1.28 2.09; O -2.68 -0.08 0.79; Hf -2.09 2.04 0.28; O 1.57 2.27 -1.16; O -2.00 -1.51 -1.66; O 2.11 1.70 1.51; Hf 0.38 1.52 -2.68; Hf 1.52 -2.70 0.33; O 1.09 -2.51 -1.51; O 0.15 -0.48 -3.11; Hf -2.38 -2.09 0.23; Hf 3.02 0.98 -0.33; O -0.43 3.19 0.64; O 2.59 0.15 -2.17; Hf 2.22 -0.35 2.69; Hf 0.35 2.41 2.52; O 0.84 0.80 3.72; Hf -2.61 -0.02 2.93; Hf -3.08 0.53 -2.45; O 1.04 -1.83 3.40"}}}, "run_times": ["r²SCAN+rVV10 relaxation and vibrations of the free gas, in VASP (1 atoms): 45 s on 16 vCPUs (AMD EPYC).", "single points in r²SCAN+rVV10, then rev-vdW-DF2, then r²SCAN, then PBE0-D3(BJ), in VASP, 16 runs (1 to 109 atoms): 185 to 5,020 s each on 16 vCPUs (AMD EPYC, Intel Xeon).", "r²SCAN+rVV10 relaxation of the film alone, in VASP, 9 runs (108 atoms): 237 to 922 s each on 16 vCPUs (AMD EPYC, Intel Xeon).", "the search for sites and paths with the learned potential PET-MAD-S 1.6, 5 runs (109 atoms): 871 to 2,513 s each on 16 vCPUs (AMD EPYC, Intel Xeon).", "r²SCAN+rVV10 relaxation of the gas at a site, in VASP, 16 runs (109 atoms): 228 to 1,259 s each on 16 vCPUs (AMD EPYC, Intel Xeon).", "r²SCAN+rVV10 search for the saddle at a top, in VASP, 26 runs (109 atoms): 413 to 1,798 s each on 16 vCPUs (AMD EPYC, Intel Xeon).", "r²SCAN+rVV10 relaxations from both sides of the highest top, in VASP, 5 runs (109 atoms): 1,795 to 2,518 s each on 16 vCPUs (AMD EPYC, Intel Xeon).", "single points in r²SCAN+rVV10, in VASP, 10 runs (108 atoms): 361 to 747 s each on 16 vCPUs (AMD EPYC, Intel Xeon).", "r²SCAN+rVV10 vibrations of the gas in the held film, in VASP, 10 runs (109 atoms): 391 to 820 s each on 16 vCPUs (AMD EPYC, Intel Xeon)."]}